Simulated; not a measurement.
{"step": "CH2N* → HCN* + H*", "face": "hexagonal MoSi₂(10-11)", "about": "Part of a network of reactions for the thermal atomic layer deposition of MoSi2 on itself. The slab was cut from the crystal at rev-vdW-DF2's lattice (a = 4.612, c = 6.600 Å), and is 6.8 Å thick, with its lowest 45% of atoms held and Si outermost. In rev-vdW-DF2 it had the lowest surface energy, by only 0.7%, of 24 endings of 6 low-index faces that aren't polar, each in its smallest cell, at chemical potentials midway between those of the film's equilibria with its two neighbouring solids. In rev-vdW-DF2's tests of this slab with Cl, CO and an adatom, a finer k-mesh than the energies' moved an energy of adsorption by up to 0.02 eV (1.5%), a wider cell (where the site was the same) by 0.02 eV (1.3%), and more held layers by 0.03 eV (2.0%), where the percentages are of those energies' mean size. The solid MoSi2 of a cycle's reactions is the usual form, against which this one's static energy is +0.028 eV an atom in rev-vdW-DF2. The film is taken to be this form of the crystal, though it may grow in another, or be amorphous.", "method": "Plane-wave PAW DFT in our DFT code. rev-vdW-DF2 made the structures and vibrations, from starts that learned potentials proposed, and r²SCAN+rVV10, optB88-vdW and RPBE are single points on those structures. optB88-vdW is close kin to rev-vdW-DF2, so their agreement shows little, and RPBE has no dispersion, so it binds large fragments too weakly. A star marks what is adsorbed. Each fragment is alone in its cell on a clean face, where a film that grows is crowded and rough. Energies are electronic, with no zero-point energy unless they say so. The slab is Mo18Si42, with its lowest 27 atoms held, in a cell of 1.07 nm² by 22.5 Å, with a dipole correction. Its k-mesh is 2×2 shifted for structures and 3×3 for energies, which are extrapolated from a Gaussian smearing of 0.2 eV. Each energy had a search for lower electronic states. rev-vdW-DF2's also tested for a magnet, and the other methods have spin only where it found one. Wavenumbers are with the slab held still, so by the reduced mass the stretch of a bond to one of its atoms is too low, by up to about half where that atom is much the lighter. Reactants and products are each at their lowest found, and apart, from runs that aren't among those timed here. Atoms count as bonded within 1.22 times the sum of their covalent radii plus 0.1 Å, and hollows of different stacking aren't told apart.", "search": "The learned potential PET-MAD began 18 scans and 40 guesses with the bonds half made, and refined the lowest, which it also tried at 24 other places. Another learned potential climbed from 32 copies of the lowest tops. DFT tried 2 of the lowest paths, and a lower one may exist. Moves between sites and conformers are taken to be faster than the step. One calculator jumped between all these structures, which is the likely cause of any warning on its trajectory's energy.", "known_errors": ["Against 15 barriers of small molecules on Ru, Rh, Ir and NiAl, derived from measurements (three are those of functionals that match molecular beams, one of them RPBE), the mean absolute error was 0.41 eV (46% of the mean size) in rev-vdW-DF2, 0.50 (55%) in r²SCAN+rVV10, 0.35 (39%) in optB88-vdW and 0.16 (18%) in RPBE. On average rev-vdW-DF2 put the 7 from the gas 0.56 eV (77%) too low, the 5 splittings on the surface 0.29 eV (31%) too low and the 3 recombinations 0.28 eV (22%) too high. In rev-vdW-DF2, 29 differences between them of over 0.2 eV (0.87 on average) were 58% off, and 86% had the right sign. So rev-vdW-DF2 missed our pass mark (0.2 eV and 25%, with differences under 50% off and 85% right in sign). RPBE met it. Trends between faces are barely tested. No measured case had a halogen, a precursor or a large ligand, or was on Mo or a silicide.", "A random 162 steps were searched again on PET-MAD alone, about three times as hard and from another seed. In rev-vdW-DF2 its top was over 0.1 eV lower (about 14% of a typical barrier) in 24, and that much higher in 11. Only 10 of the lower ones were converged saddles that lead to the products, and those were at most 0.5 eV lower.", "As a test of the program alone, VASP made r²SCAN+rVV10 single points on the same structures for 1099 steps of smaller fragments without spin. Its barriers differed from our DFT code's by a mean 0.004 eV (0.6% of their mean size), and by at most 0.03."], "outcome": "The top is a saddle that was converged on DFT's forces, with a negative curvature along its mode. DFT relaxations from its two sides gave the structures before and after it. Those could stop at 0.05 eV/Å, so either may be a shelf and no true minimum.", "top_above_the_reactants_eV": {"rev-vdW-DF2": 0.77, "r²SCAN+rVV10": 0.82, "optB88-vdW": 0.85, "RPBE": 0.85, "range": "0.08 eV, 10% of their mean size (0.08 eV without RPBE)"}, "reaction_energy_eV": {"rev-vdW-DF2": -0.18, "r²SCAN+rVV10": -0.24, "optB88-vdW": -0.16, "RPBE": -0.08, "range": "0.16 eV, 97% of their mean size (0.08 eV without RPBE)", "signs": "agree"}, "rates": {"about": "By transition-state theory, at kT/h over the highest in free energy of the top and the two sides, with no tunnelling, diffusion or count of equivalent paths. Where two fragments meet, a constant is per site, and is to be multiplied by both coverages. The adsorbate's atoms vibrate harmonically on a rigid slab, with imaginary modes and those under 50 cm⁻¹ raised to that, which understates the entropy of what is loosely bound.", "°C": [200, 300, 400], "forward": {"rev-vdW-DF2_zero_point_change_to_the_top_eV": -0.15, "rev-vdW-DF2_prefactor_over_the_top_at_300_°C_per_s": "7.5e+12", "log10_rate_constant_per_s": {"rev-vdW-DF2": [6.2, 7.4, 8.3], "r²SCAN+rVV10": [5.7, 7.0, 7.9], "optB88-vdW": [5.4, 6.7, 7.7], "RPBE": [5.3, 6.7, 7.7], "range": [0.9, 0.7, 0.6], "range_without_RPBE": [0.8, 0.7, 0.6]}}, "backward": {"rev-vdW-DF2_zero_point_change_to_the_top_eV": -0.03, "rev-vdW-DF2_prefactor_over_the_top_at_300_°C_per_s": "8.6e+12", "log10_rate_constant_per_s": {"rev-vdW-DF2": [3.1, 4.9, 6.1], "r²SCAN+rVV10": [1.9, 3.9, 5.2], "optB88-vdW": [2.5, 4.4, 5.7], "RPBE": [3.2, 5.0, 6.2], "range": [1.3, 1.1, 1.0], "range_without_RPBE": [1.2, 1.0, 0.9]}}}, "in_rev-vdW-DF2": {"apart": {"CH2N*": "C to 1 Si; N to 1 Mo and 2 Si", "HCN*": "C to 1 Mo and 1 Si; N to 1 Mo and 2 Si", "H*": "H to 1 Mo and 1 Si"}, "along_the_path": {"before": {"eV_against_the_top_on_the_structures_mesh": -0.79, "parting_C1–H2_Å": 1.1, "bonded": "C to 1 Si; N to 1 Mo and 2 Si"}, "top": {"eV_against_the_top_on_the_structures_mesh": 0.0, "parting_C1–H2_Å": 1.48, "bonded": "C to 1 Mo and 1 Si; H to 1 Mo; N to 1 Mo and 2 Si"}, "after": {"eV_against_the_top_on_the_structures_mesh": -0.37, "parting_C1–H2_Å": 2.29, "bonded": "C to 1 Mo and 1 Si; H to 2 Mo and 1 Si; N to 1 Mo and 2 Si"}}, "at_the_top": {"bonds_to_the_slab_Å": {"C1–Si(s)": [1.9], "C1–Mo(s)": [2.29], "H2–Mo(s)": [1.81], "N4–Si(s)": [1.8, 1.89], "N4–Mo(s)": [2.21]}, "own_bonds_Å": {"C1–H3": 1.1, "C1–N4": 1.41}, "bader_charge_e": -2.12, "bader_charges_e": {"C1": -0.4, "H2": -0.09, "H3": 0.09, "N4": -1.72}, "work_function_eV": {"clean": 5.07, "with_it": 4.79}, "d_band_centre_of_the_bonded_atoms_when_clean_eV": -0.28, "largest_move_of_a_slab_atom_Å": 0.5, "wavenumbers_cm-1": "776i 355 444 496 533 637 716 997 1114 1167 1604 2945", "structure_Å": "C1 0.00 0.00 0.41; H2 -0.03 1.38 -0.12; H3 -0.05 0.50 1.40; N4 1.27 -0.54 0.09; Mo(s) 0.70 0.71 -1.65; Si(s) -1.52 -0.69 -0.49; Si(s) 1.72 -1.79 -1.13; Si(s) 2.87 0.46 0.17"}}, "run_times": ["a search for a fragment's poses with the learned potential PET-MAD (64 atoms): 184 s on 16 vCPUs (Intel Xeon).", "a search for a step's saddles with the learned potential PET-MAD (64 atoms): 634 s on 16 vCPUs (AMD EPYC).", "rev-vdW-DF2 search for a saddle and its ends in our DFT code, with the learned potential PET-MAD choosing the steps (64 atoms): 292 s on 16 vCPUs (AMD EPYC).", "rev-vdW-DF2 relaxation of a slab in our DFT code (60 atoms): 35 s on 16 vCPUs (Intel Xeon).", "rev-vdW-DF2 single point on a slab in our DFT code, with a search for lower electronic states, 3 runs (60 to 64 atoms): 17 to 202 s each on 16 vCPUs (AMD EPYC, Intel Xeon).", "r²SCAN+rVV10 single point on a slab in our DFT code, with a search for lower electronic states, 2 runs (60 to 64 atoms): 61 to 72 s each on 16 vCPUs (AMD EPYC).", "optB88-vdW single point on a slab in our DFT code, with a search for lower electronic states, 2 runs (60 to 64 atoms): 101 to 116 s each on 16 vCPUs (Intel Xeon).", "RPBE single point on a slab in our DFT code, with a search for lower electronic states, 2 runs (60 to 64 atoms): 34 to 86 s each on 16 vCPUs (Intel Xeon).", "searches for saddles and their ends with a learned potential, and not DFT (64 atoms): 19 s on one shared H100.", "rev-vdW-DF2 force constants of an adsorbate by finite differences in our DFT code (64 atoms): 205 s on 16 vCPUs (AMD EPYC)."]}